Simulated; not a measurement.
{"title": "On fluorinated β-Ga₂O₃(010), with 11.6 F per nm², CCl₄ hands one Cl to one Ga atom, and leaves with one of the surface's halogen atoms", "sort": "barrier of a ligand exchange", "process": "A model of a step in thermal atomic layer etching. Materials and reagents are varied systematically, so this pair needn't be a known or workable etch.", "equation": "F* + CCl₄ → Cl* + CFCl₃", "notation": "A star marks what is bound to the surface. Each gas is the one written molecule, though some would condense or form dimers, as those of Al and Ga do strongly.", "surface": "fluorinated β-Ga₂O₃(010), with 11.6 F per nm². The reacting atom is one of the top Ga atoms, chosen for its bonds to F. It starts with 3 F and 2 O as neighbours, of which no F is terminal. Only paths that hand the ligand to that atom were searched.", "series": [{"series": "On fluorides and fluorinated surfaces, CCl₄ hands one Cl to a metal atom, and leaves with one of the surface's halogen atoms", "what_changes": "the surface", "here": "fluorinated β-Ga₂O₃(010), with 11.6 F per nm²"}, {"series": "On fluorinated β-Ga₂O₃(010), with 11.6 F per nm², a reagent hands one Cl to one Ga atom, and leaves with one of the surface's halogen atoms", "what_changes": "the reagent", "here": "CCl₄"}, {"series": "On fluorinated β-Ga₂O₃(010), with 11.6 F per nm², MCl₄ hands one Cl to one Ga atom, and leaves with one of the surface's halogen atoms", "what_changes": "the central atom M", "here": "C"}], "method": {"slab": "The slab was cut from the bulk crystal, with 6 planes, of which the lowest 2 are held. Some of the top layer's O were each exchanged for two F, at places that were sought with the learned potential PET-MAD and ranked in r²SCAN+rVV10. Its back has the same ending, which is held too. For this record DFT relaxed all but the 48 held atoms of the slab's 136 (Ga₄₈O₅₆F₃₂), in a periodic cell of 11.59 by 12.21 Å at 104° (1.37 nm²) that is 27.5 Å high.", "dft": "Plane-wave PAW DFT, with a cutoff of 570 eV (around which the plane waves fade out), the Γ point alone, Gaussian smearing of 0.02 eV and a dipole correction. Each gas is one molecule in a box, at the same cutoff. Structures were converged on r²SCAN+rVV10's own forces, to 0.03 eV/Å unless a doubt says otherwise, by our optimiser, in which a learned potential only chooses the next point. Each energy is then a single point with a search for lower electronic states, magnetic ones included. The values in HSE06-D3(BJ), rev-vdW-DF2, RPBE and ωB97M-V are such single points on r²SCAN+rVV10's structures, and not those methods' own minima or saddles. RPBE has no dispersion term, so can put a state that dispersion binds, as it does a large adsorbed molecule, far too high.", "search": "Paths were searched with the potential PET-MAD (PET-MAD-S 1.6, learned from r²SCAN without spin), with D3(BJ) added. From 64 choices of reacting atoms it relaxed 190 poses with the bonds half made, tried to climb from 8 of them to saddles, and drove the bonds from 20 other starts, and found 17 paths, repeats included. The choices were of these sorts: C goes to a terminal F that isn't bonded to that Ga atom; C goes to a bridging F of the same Ga atom; C goes to a bridging F that isn't bonded to that Ga atom. 2 of the lowest paths were then tried in the DFT run that was kept. The record gives one that runs downhill from the gas if there is one, and otherwise the lowest, preferring those without side reactions. Each saddle has a negative curvature in DFT, and was followed down on both sides. A lower path, or another reaction altogether, may exist. Any barrier between the gas and the path's start wasn't searched for in DFT. Where a path's products lie above its saddle, it was ranked mostly by their energy in the potential. The potential also searched for deeper bound states, from about 30 starts in which the ligand had already passed.", "zero_point_terms": "They are harmonic, from the vibrations of 13 atoms at and around the reacting bonds, with all the others held.", "warnings": "The optimiser's points go through the program's interface for dynamics, which can warn of a trajectory's energy whenever the search jumps to an unrelated structure. A real change of electronic state at a given structure shows against its single point, and is then listed as a doubt."}, "known_errors": ["This sort missed our check against the temperatures at which chlorosilanes begin to exchange Cl for F on fluoride powders, which tests only an order. Over 14 cases, the path's highest point over the free reagent in r²SCAN+rVV10 put 16 of 22 like pairs (73%) in the measured order, where the mark was 75% and chance gives 50%. No other reagent or sort of surface was tested. Si(CH₃)₄, which doesn't react, lay above SiCl₄ on 5 of the 5 fluorides that have both values, where the mark was 5 of 6. No single step's measured barrier was found.", "A search with twice the effort and another seed led DFT to a highest saddle or a product over 0.1 eV lower in 8 of 28 repeated cases (by up to 1.19 eV), and to another sort of outcome in 3. On bare oxides alone, it found a lower one in 4 of 7. A finer k-mesh changed 14 cases' energies by 0.003 eV on average (0.4% of their mean size), and by at most 0.01.", "Molecules and crystals passed our check of the changes between like cases, against measured or tabulated enthalpies, which include the vibrations that these energies lack. r²SCAN+rVV10's mean errors, with their shares of the enthalpies' mean size, were 0.17 eV (5%) for 19 sublimations of halides, 0.10 eV (9%) for 13 gaseous dimers and adducts, 0.31 eV (33%) for 9 gas reactions that each exchange two to four F for Cl (half of it from InF₃ alone) and 0.33 eV (35%) for 4 reactions that form gaseous acetylacetonates. In the first two groups its values mostly lie above the enthalpies. On r²SCAN+rVV10's structures the four shares were 4, 8, 50 and 52% in HSE06-D3(BJ); 11, 10, 39 and 46% in rev-vdW-DF2; 43, 42, 41 and 53% in RPBE; 4, 5, 35 and 24% in ωB97M-V.", "Energies are electronic ones, extrapolated to no smearing, with no zero-point, thermal or entropy terms and no spin–orbit coupling. They hold for this slab and coverage, and the slab's size wasn't varied for this case."], "doubts": ["Some of these results are doubtful; see the notes after them."], "reacting_bonds": {"site_and_mechanism": "C goes to a terminal F that isn't bonded to that Ga atom", "bonds_to_form": ["Cl139–Ga125", "C137–F134"], "bonds_to_break": ["C137–Cl139"]}, "outcome": "Two saddles were found on the path. The path goes by way of an ion pair: in intermediate 1, CCl₃ is held as a cation, with a Bader charge of +0.9. Off this path, a larger rise is the leaving molecule's desorption (with any later settling of the surface), after the exchange, from the most strongly bound state that a separate search found.", "values": [{"quantity": "barrier", "definition": "The energy of saddle 1 less that of the adsorbed complex. It's the path's largest rise from a minimum to a later saddle. The path itself starts 0.10 eV above the latter, and no barrier between those two was calculated.", "eV": {"r²SCAN+rVV10": 0.44, "HSE06-D3(BJ)": 0.59, "rev-vdW-DF2": 0.41, "RPBE": 0.3, "ωB97M-V": 0.62}, "agreement": "The slab's 4 methods with dispersion span 0.21 eV, or 48% of r²SCAN+rVV10's value.", "zero_point_term_to_add_eV": {"r²SCAN+rVV10": 0.0}}, {"quantity": "saddle's energy from the gas", "definition": "The energy of saddle 1 less that of the reactants apart. It's negative where the saddle lies below the gas's level.", "eV": {"r²SCAN+rVV10": -0.23, "HSE06-D3(BJ)": 0.0, "rev-vdW-DF2": -0.06, "RPBE": 0.85, "ωB97M-V": 0.01}, "agreement": "The slab's 4 methods with dispersion lie on both sides of zero, and span 0.24 eV, or 104% of r²SCAN+rVV10's value. RPBE, without dispersion, has the opposite sign to r²SCAN+rVV10.", "zero_point_term_to_add_eV": {"r²SCAN+rVV10": 0.02}}, {"quantity": "reverse barrier", "definition": "The energy of saddle 1 less that of the path's end. It's the largest such rise on the way back from the path's end.", "eV": {"r²SCAN+rVV10": 0.42, "HSE06-D3(BJ)": 0.56, "rev-vdW-DF2": 0.36, "RPBE": 0.29, "ωB97M-V": 0.55}, "agreement": "The slab's 4 methods with dispersion span 0.20 eV, or 48% of r²SCAN+rVV10's value.", "zero_point_term_to_add_eV": {"r²SCAN+rVV10": -0.02}}, {"quantity": "largest rise", "definition": "Each method's own largest rise from one state to a later one, between the reactants and the products, among the path's states that it calculated. In r²SCAN+rVV10 it's from the adsorbed complex to saddle 1.", "eV": {"r²SCAN+rVV10": 0.44, "HSE06-D3(BJ)": 0.59, "rev-vdW-DF2": 0.41, "RPBE": 0.85, "ωB97M-V": 0.62}, "agreement": "The slab's 4 methods with dispersion span 0.21 eV, or 48% of r²SCAN+rVV10's value.", "zero_point_term_to_add_eV": {"r²SCAN+rVV10": 0.0}}, {"quantity": "adsorption energy", "definition": "The energy of the adsorbed complex less that of the reactants apart. It's negative where the gas binds, before it reacts. Only places near the reacting sites were searched.", "eV": {"r²SCAN+rVV10": -0.68, "HSE06-D3(BJ)": -0.58, "rev-vdW-DF2": -0.47, "RPBE": 0.55, "ωB97M-V": -0.61}, "agreement": "The slab's 4 methods with dispersion agree on the sign, and span 0.21 eV, or 31% of r²SCAN+rVV10's value. RPBE, without dispersion, has the opposite sign to r²SCAN+rVV10.", "zero_point_term_to_add_eV": {"r²SCAN+rVV10": 0.02}}, {"quantity": "reaction energy", "definition": "The energy of the products apart less that of the reactants apart. It's negative where the step releases energy. The surface after was relaxed from this path's end, and may not be in its lowest form.", "eV": {"r²SCAN+rVV10": -0.59, "HSE06-D3(BJ)": -0.63, "rev-vdW-DF2": -0.5, "RPBE": -0.42, "ωB97M-V": -0.59}, "agreement": "The slab's 4 methods with dispersion agree on the sign, and span 0.13 eV, or 22% of r²SCAN+rVV10's value. RPBE, without dispersion, has the same sign as r²SCAN+rVV10.", "zero_point_term_to_add_eV": {"r²SCAN+rVV10": 0.02}}, {"quantity": "reaction energy before anything leaves", "definition": "The energy of the path's end less that of the reactants apart.", "eV": {"r²SCAN+rVV10": -0.66, "HSE06-D3(BJ)": -0.56, "rev-vdW-DF2": -0.41, "RPBE": 0.56, "ωB97M-V": -0.55}, "agreement": "The slab's 4 methods with dispersion agree on the sign, and span 0.25 eV, or 38% of r²SCAN+rVV10's value. RPBE, without dispersion, has the opposite sign to r²SCAN+rVV10.", "zero_point_term_to_add_eV": {"r²SCAN+rVV10": 0.04}}, {"quantity": "desorption energy of what leaves", "definition": "The energy of the products apart less that of the path's end. It includes the surface's relaxation afterwards, and no barrier to it was searched for.", "eV": {"r²SCAN+rVV10": 0.07, "HSE06-D3(BJ)": -0.07, "rev-vdW-DF2": -0.09, "RPBE": -0.98, "ωB97M-V": -0.04}, "agreement": "The slab's 4 methods with dispersion disagree on the sign, and span 0.16 eV. RPBE, without dispersion, has the opposite sign to r²SCAN+rVV10.", "zero_point_term_to_add_eV": {"r²SCAN+rVV10": -0.02}}, {"quantity": "reaction energy once the surface has settled", "definition": "The same equation's energy, with the surface after in the lowest form that a separate search found for the ligand on that atom. It was relaxed by DFT, at a cutoff of 570 eV throughout, and no path to it was calculated. This record's doubts don't cover that form.", "eV": {"r²SCAN+rVV10": -0.65, "rev-vdW-DF2": -0.55, "RPBE": -0.44, "HSE06-D3(BJ)": -0.71, "ωB97M-V": -0.6}, "agreement": "The slab's 4 methods with dispersion agree on the sign, and span 0.16 eV, or 25% of r²SCAN+rVV10's value. RPBE, without dispersion, has the same sign as r²SCAN+rVV10."}, {"quantity": "energy of the deepest bound state that a separate search found", "definition": "From the reactants apart. The potential proposed it, and DFT relaxed it. The way into it wasn't calculated. In it the exchange is done, and the molecule that is to leave is still adsorbed. It has the bonds Ga118–Cl139 2.14, Ga128–Cl140 2.59, F134–C137 1.32, C137–Cl138 1.75, C137–Cl140 1.84 and C137–Cl141 1.75 Å.", "eV": {"r²SCAN+rVV10": -1.25, "HSE06-D3(BJ)": -1.16, "rev-vdW-DF2": -0.94, "RPBE": 0.11, "ωB97M-V": -1.19}, "agreement": "The slab's 4 methods with dispersion agree on the sign, and span 0.31 eV, or 25% of r²SCAN+rVV10's value. RPBE, without dispersion, has the opposite sign to r²SCAN+rVV10."}, {"quantity": "rise from that state", "definition": "The energy of the leaving gas and the surface after the step, less that state's. It is the leaving molecule's desorption (with any later settling of the surface), after the exchange, from the most strongly bound state that a separate search found. It matters only if the molecule reaches that state. The other values count from the path's own states.", "eV": {"r²SCAN+rVV10": 0.66, "HSE06-D3(BJ)": 0.54, "rev-vdW-DF2": 0.45, "RPBE": -0.53, "ωB97M-V": 0.61}, "agreement": "The slab's 4 methods with dispersion span 0.21 eV, or 32% of r²SCAN+rVV10's value. RPBE, without dispersion, has the opposite sign to r²SCAN+rVV10."}], "rate_constants": {"about": "log₁₀ of rates in s⁻¹ over one saddle at one site, by harmonic transition-state theory. Each takes its method's energies, and r²SCAN+rVV10's quantum vibrations of the atoms that the zero-point terms cover, with those under 50 cm⁻¹ raised to that. The spread is that of the methods with dispersion. It isn't the whole error, since tunnelling, other paths, anharmonic motion and the other atoms' entropy are left out. None is given where a barrier is too low for the theory, or from a molecule that the method binds by under 3kT. They haven't been checked against measurements, and aren't rates of growth or etching.", "tables": [{"of": "From the gas over saddle 1. It's for a free site and an ideal gas at 1 Torr, and holds while adsorbed molecules mostly desorb again. None is given where they would mostly fill the site.", "rates": [{"celsius": 150, "log10_per_second": {"r²SCAN+rVV10": 3.6, "HSE06-D3(BJ)": 0.8, "rev-vdW-DF2": 1.5, "RPBE": -9.2, "ωB97M-V": 0.8}, "spread_in_decades": 2.8}, {"celsius": 250, "log10_per_second": {"r²SCAN+rVV10": 3.3, "HSE06-D3(BJ)": 1.0, "rev-vdW-DF2": 1.6, "RPBE": -7.1, "ωB97M-V": 1.0}, "spread_in_decades": 2.3}, {"celsius": 350, "log10_per_second": {"r²SCAN+rVV10": 3.1, "HSE06-D3(BJ)": 1.2, "rev-vdW-DF2": 1.7, "RPBE": -5.6, "ωB97M-V": 1.2}, "spread_in_decades": 1.9}]}, {"of": "From the adsorbed complex over saddle 1. The molecule can desorb instead, so this doesn't rank gases by how readily they react.", "rates": [{"celsius": 150, "log10_per_second": {"r²SCAN+rVV10": 7.7, "HSE06-D3(BJ)": 6.0, "rev-vdW-DF2": 8.0, "RPBE": null, "ωB97M-V": 5.5}, "spread_in_decades": 2.5}, {"celsius": 250, "log10_per_second": {"r²SCAN+rVV10": 8.7, "HSE06-D3(BJ)": 7.3, "rev-vdW-DF2": 9.0, "RPBE": null, "ωB97M-V": 7.0}, "spread_in_decades": 2.0}, {"celsius": 350, "log10_per_second": {"r²SCAN+rVV10": 9.4, "HSE06-D3(BJ)": 8.2, "rev-vdW-DF2": 9.6, "RPBE": null, "ωB97M-V": 8.0}, "spread_in_decades": 1.6}]}]}, "notes": ["Once the gas had left, the ligand moved to another atom, from Ga125 to Ga118.", "Where two minima follow each other on the path, the saddle between them wasn't located. They can differ in conformation or in bonding.", "The first search's path had its top at -0.23 eV from the reactants apart in r²SCAN+rVV10, and a saddle at which none of the step's bonds was clearly changing. So the search was repeated from another seed. That gave a path whose saddles and end reach -0.23 eV, and whose reaction energy is -0.59 eV. It may have had no saddle, or a higher start. It was less sound or not clearly better, so this record gives the first. The first's reaction energy is -0.59 eV."], "states": {"about": "All of these are r²SCAN+rVV10's, unless a key names another method. An atom's number is its place in the cell, and a bonded neighbour is any atom within about 1.3 times the sum of the covalent radii, which at a saddle can be a mere contact. Energies count from the surface before the step, with any arriving gas far away. An imaginary wavenumber is from DFT's curvature along a direction that the optimiser's model gave, so its size is a lower limit. A slab's gap and edges are those of the whole thin slab at its k-points, surface states and underside included, so they aren't the material's own. Where a molecule has no bound empty level, its LUMO is a state of its box. The dipole is the whole cell's, and is positive where its positive end is on top.", "in_order": [{"state": "the surface before the step", "is": "a minimum", "bonded_neighbours_Å": {"Ga125": "O102 1.85, O116 1.87, F109 1.93, F131 1.94, F129 1.98", "F134": "Ga118 1.74"}, "bader_charges_e": {"Ga125": 2.11, "F134": -0.72}, "gap_eV": {"r²SCAN+rVV10": 3.34, "HSE06-D3(BJ)": 4.58}, "band_edges_from_the_vacuum_eV": {"r²SCAN+rVV10": {"highest_filled": -8.92, "lowest_empty": -5.59}, "HSE06-D3(BJ)": {"highest_filled": -9.83, "lowest_empty": -5.24}}, "dipole_e_Å": 0.0}, {"state": "the arriving gas", "is": "a molecule of CCl₄", "lengths_Å": {"C137–Cl139": 1.77}, "bonded_neighbours_Å": {"C137": "Cl141 1.77, Cl140 1.77, Cl139 1.77, Cl138 1.77", "Cl139": "C137 1.77"}, "bader_charges_e": {"C137": 0.54, "Cl139": -0.13}, "homo_lumo_gap_eV": {"r²SCAN+rVV10": 5.31, "HSE06-D3(BJ)": 6.55}}, {"state": "the adsorbed complex", "is": "a minimum off the path, the lowest that was found with the gas whole, which may lie at another site", "energy_eV": -0.68, "lengths_Å": {"C137–Cl139": 1.74, "Cl140–Ga125": 2.58, "Cl138–F121": 2.82}, "bonded_neighbours_Å": {"F121": "Ga93 1.84, Ga117 1.99", "Ga125": "O116 1.88, O102 1.88, F109 1.93, F131 1.97, F129 2.06, Cl140 2.58", "C137": "Cl139 1.74, Cl141 1.75, Cl138 1.76, Cl140 1.85", "Cl138": "C137 1.76", "Cl139": "C137 1.74", "Cl140": "C137 1.85, Ga125 2.58"}, "bader_charges_e": {"F121": -0.76, "Ga125": 2.08, "C137": 0.53, "Cl138": -0.08, "Cl139": -0.07, "Cl140": -0.16, "sum over the atoms from the gas": 0.12}, "gap_eV": {"r²SCAN+rVV10": 3.35, "HSE06-D3(BJ)": 4.45}, "dipole_e_Å": 0.39, "other_bonds_since_the_reactants": "Ga125–Cl140 formed"}, {"state": "the path's start", "is": "a minimum", "energy_eV": -0.57, "lengths_Å": {"Cl139–Ga125": 2.55, "C137–F134": 3.24, "C137–Cl139": 1.86}}, {"state": "saddle 1", "is": "a saddle", "energy_eV": -0.23, "lengths_Å": {"Cl139–Ga125": 2.2, "C137–F134": 3.06, "C137–Cl139": 3.08}, "angles_deg": {"C137–Cl139–Ga125": 109, "Cl139–C137–F134": 59}, "imaginary_wavenumber_per_cm": 36, "bonded_neighbours_Å": {"Ga125": "O116 1.90, O102 1.93, F109 1.99, F131 2.11, F129 2.30, Cl139 2.20", "F134": "Ga118 1.75", "C137": "Cl141 1.64, Cl140 1.65, Cl138 1.66", "Cl139": "Ga125 2.20"}, "bader_charges_e": {"Ga125": 2.01, "F134": -0.74, "C137": 0.52, "Cl139": -0.55}, "gap_eV": {"r²SCAN+rVV10": 1.33, "HSE06-D3(BJ)": 2.18}, "dipole_e_Å": 1.3}, {"state": "intermediate 1", "is": "a minimum", "energy_eV": -0.55, "lengths_Å": {"Cl139–Ga125": 2.18, "C137–F134": 2.37, "C137–Cl139": 3.94}}, {"state": "intermediate 2", "is": "a minimum", "energy_eV": -0.59, "lengths_Å": {"Cl139–Ga125": 2.18, "C137–F134": 2.34, "C137–Cl139": 4.65}, "other_bonds_since_the_reactants": "Ga125–F129 parted"}, {"state": "saddle 2", "is": "a saddle", "energy_eV": -0.41, "lengths_Å": {"Cl139–Ga125": 2.16, "C137–F134": 1.67, "C137–Cl139": 4.06}, "angles_deg": {"C137–Cl139–Ga125": 106, "Cl139–C137–F134": 42}, "imaginary_wavenumber_per_cm": 158, "bonded_neighbours_Å": {"Ga125": "O116 1.93, O102 1.95, F109 2.02, F131 2.03, F129 2.35, Cl139 2.16", "F134": "C137 1.67, Ga118 1.93", "C137": "F134 1.67, Cl140 1.70, Cl141 1.70, Cl138 1.70", "Cl139": "Ga125 2.16"}, "bader_charges_e": {"Ga125": 2.0, "F134": -0.61, "C137": 0.67, "Cl139": -0.57}, "gap_eV": {"r²SCAN+rVV10": 2.51, "HSE06-D3(BJ)": 3.52}, "dipole_e_Å": 0.54}, {"state": "the path's end", "is": "a minimum", "energy_eV": -0.66, "lengths_Å": {"Cl139–Ga125": 2.2, "C137–F134": 1.32, "C137–Cl139": 3.75}, "bonded_neighbours_Å": {"Ga125": "O116 1.94, O102 1.95, F109 2.00, F131 2.02, F129 2.17, Cl139 2.20", "F134": "C137 1.32", "C137": "F134 1.32, Cl140 1.73, Cl138 1.74, Cl141 1.89", "Cl139": "Ga125 2.20"}, "bader_charges_e": {"Ga125": 2.03, "F134": -0.64, "C137": 1.1, "Cl139": -0.59}, "gap_eV": {"r²SCAN+rVV10": 2.76, "HSE06-D3(BJ)": 3.76}, "dipole_e_Å": 0.5, "other_bonds_since_the_reactants": "Ga118–Cl141 formed, and Ga118–F134 parted"}, {"state": "the surface after the step", "is": "a minimum", "lengths_Å": {"Cl139–Ga125": 3.56}, "bonded_neighbours_Å": {"Ga125": "O102 1.85, O116 1.87, F109 1.93, F131 1.94, F129 1.98", "Cl139": "Ga118 2.14"}, "bader_charges_e": {"Ga125": 2.1, "Cl139": -0.56}, "gap_eV": {"r²SCAN+rVV10": 3.02, "HSE06-D3(BJ)": 4.04}, "band_edges_from_the_vacuum_eV": {"r²SCAN+rVV10": {"highest_filled": -8.52, "lowest_empty": -5.51}, "HSE06-D3(BJ)": {"highest_filled": -9.2, "lowest_empty": -5.16}}, "dipole_e_Å": 0.05, "other_bonds_since_the_reactants": "Ga118–Cl139 formed"}, {"state": "the leaving gas", "is": "a molecule of CCl₃F", "lengths_Å": {"C137–F134": 1.34}, "bonded_neighbours_Å": {"F134": "C137 1.34", "C137": "F134 1.34, Cl141 1.77, Cl140 1.77, Cl138 1.77"}, "bader_charges_e": {"F134": -0.65, "C137": 1.07}, "homo_lumo_gap_eV": {"r²SCAN+rVV10": 5.68, "HSE06-D3(BJ)": 6.89}}]}, "structures": {"about": "Positions in Å of the reacting groups and the atoms that hold them, with the vacuum along +z. The minima and saddles are r²SCAN+rVV10's. The slab is periodic in its plane, so two bonded atoms may be printed a cell apart.", "the path's start": "O102 4.33 0.02 13.70; F109 5.71 2.13 14.84; O116 2.87 2.13 14.85; Ga118 3.13 3.99 14.87; Ga125 4.24 0.95 15.34; F129 5.90 -0.07 16.09; F131 2.81 -0.03 16.27; F134 3.87 4.26 16.42; C137 3.12 2.16 18.76; Cl138 2.84 0.75 19.77; Cl139 4.62 1.77 17.72; Cl140 3.57 3.55 19.72; Cl141 1.71 2.50 17.79", "saddle 1": "O102 4.32 0.06 13.80; F109 5.74 2.14 14.79; O116 2.81 2.16 14.86; Ga118 3.03 4.02 14.87; Ga125 4.22 1.04 15.46; F129 6.05 -0.17 16.15; F131 2.62 -0.02 16.32; F134 3.19 4.33 16.59; C137 1.75 2.60 18.65; Cl138 1.75 1.07 19.31; Cl139 4.50 1.78 17.52; Cl140 2.59 3.81 19.39; Cl141 0.74 2.94 17.41", "saddle 2": "O102 4.33 0.08 13.82; F109 5.76 2.15 14.75; O116 2.79 2.19 14.88; Ga118 2.96 4.01 14.82; Ga125 4.23 1.06 15.50; F129 6.10 -0.19 16.18; F131 2.70 -0.01 16.29; F134 2.98 4.33 16.72; C137 2.02 4.98 17.93; Cl138 2.66 4.20 19.30; Cl139 4.62 1.90 17.46; Cl140 2.35 6.64 17.82; Cl141 0.45 4.50 17.47", "the path's end": "O102 4.34 0.07 13.79; F109 5.77 2.17 14.68; O116 2.80 2.14 14.81; Ga118 2.93 3.96 14.82; Ga125 4.28 1.07 15.46; F129 6.01 -0.06 16.12; F131 2.78 0.00 16.29; F134 3.70 5.44 17.55; C137 2.46 5.37 17.98; Cl138 2.42 4.74 19.61; Cl139 4.54 2.33 17.25; Cl140 1.63 6.88 17.82; Cl141 1.61 4.09 16.89", "the deeper bound state": "O102 4.34 -0.01 13.62; F109 5.71 2.13 14.80; O116 2.89 2.09 14.82; Ga118 3.14 3.94 14.92; Ga125 4.27 0.91 15.23; Ga128 -1.53 0.95 15.31; F129 5.79 -0.01 16.08; F131 2.93 0.00 16.26; F134 1.24 1.93 17.54; C137 0.28 2.71 18.00; Cl138 0.46 2.93 19.73; Cl139 3.99 4.06 16.89; Cl140 -1.32 1.85 17.73; Cl141 0.29 4.24 17.16"}, "notes_on_the_results": {"doubts": ["What leaves is still bonded at the path's end (Ga118–Cl141), yet its leaving costs little or nothing. The surface's rearrangement afterwards probably hides that cost, so the desorption energy and the largest rise may be far too low.", "At saddle 1 none of the step's own bonds is clearly forming or breaking: each is either well beyond a bond's length or little changed by the unstable mode, in which Cl141 moves most. So it's either a very loose saddle or that of another motion on the way, such as a group's turning. Values that rest on it are this path's, and a better path may lie lower."]}, "run_times": ["search for a molecule's low forms with the learned potential OrbMol-v2, 2 runs (5 atoms): 11 to 14 s each on 8 vCPUs (AMD EPYC, Intel Xeon).", "search for the step's paths with the learned potential PET-MAD and D3(BJ), 2 runs (141 atoms): 3,780 to 6,483 s each on 16 vCPUs (AMD EPYC).", "r²SCAN+rVV10 relaxation, with the learned potential PET-MAD choosing the steps, 16 runs (136 to 141 atoms): 41 to 680 s each on 16 vCPUs (AMD EPYC, Intel Xeon).", "r²SCAN+rVV10 single point, with a search for lower electronic states, 26 runs (136 to 141 atoms): 59 to 261 s each on 16 vCPUs (AMD EPYC, AMD EPYC 9755, Intel Xeon).", "r²SCAN+rVV10 relaxation of a molecule in the DFT code, with the learned potential PET-MAD choosing the steps, 4 runs (5 atoms): 18 to 63 s each on 8 vCPUs (AMD EPYC, Intel Xeon).", "r²SCAN+rVV10 single point of a molecule in the DFT code, with a search for lower electronic states, 6 runs (5 atoms): 24 to 118 s each on 8 vCPUs (AMD EPYC, Intel Xeon).", "r²SCAN+rVV10 search for saddles and their ends in the DFT code, with the learned potential PET-MAD choosing the steps, 2 runs (141 atoms): 1,907 to 3,102 s each on 16 vCPUs (AMD EPYC, Intel Xeon).", "rev-vdW-DF2 single point of a molecule in the DFT code, with a search for lower electronic states, 4 runs (5 atoms): 20 to 23 s each on 8 vCPUs (AMD EPYC).", "RPBE single point of a molecule in the DFT code, with a search for lower electronic states, 4 runs (5 atoms): 8 to 11 s each on 8 vCPUs (AMD EPYC).", "HSE06-D3(BJ) single point of a molecule in the DFT code, with a search for lower electronic states, 4 runs (5 atoms): 16 to 28 s each on 8 vCPUs (AMD EPYC).", "ωB97M-V single point of a molecule in the DFT code, with a search for lower electronic states, 4 runs (5 atoms): 34 to 234 s each on 8 vCPUs (AMD EPYC, Intel Xeon).", "rev-vdW-DF2 single point, with a search for lower electronic states, 5 runs (136 to 141 atoms): 44 to 122 s each on 16 vCPUs (AMD EPYC, Intel Xeon).", "RPBE single point, with a search for lower electronic states, 5 runs (136 to 141 atoms): 32 to 94 s each on 16 vCPUs (AMD EPYC, Intel Xeon).", "HSE06-D3(BJ) single point, with a search for lower electronic states, 2 runs (136 atoms): 14 to 18 s each on one H200.", "ωB97M-V single point, with a search for lower electronic states, 3 runs (136 to 141 atoms): 35 to 41 s each on one H100.", "rev-vdW-DF2 single points on 5 structures in the DFT code, with a search for lower electronic states (141 atoms): 251 s on 16 vCPUs (AMD EPYC).", "RPBE single points on 5 structures in the DFT code, with a search for lower electronic states (141 atoms): 365 s on 16 vCPUs (AMD EPYC).", "HSE06-D3(BJ) single points on 5 structures in the DFT code, with a search for lower electronic states (141 atoms): 1,609 s on 16 vCPUs (AMD EPYC).", "ωB97M-V single points on 5 structures in the DFT code, with a search for lower electronic states (141 atoms): 5,147 s on 16 vCPUs (AMD EPYC).", "r²SCAN+rVV10 force constants by finite differences in the DFT code, 11 runs (136 to 141 atoms): 404 to 2,916 s each on 16 vCPUs (AMD EPYC, Intel Xeon).", "r²SCAN+rVV10 force constants by finite differences in the DFT code, 2 runs (5 atoms): 84 to 92 s each on 8 vCPUs (AMD EPYC).", "rev-vdW-DF2 single points on 4 structures in the DFT code, with a search for lower electronic states (141 atoms): 242 s on 16 vCPUs (AMD EPYC).", "RPBE single points on 4 structures in the DFT code, with a search for lower electronic states (141 atoms): 255 s on 16 vCPUs (Intel Xeon).", "HSE06-D3(BJ) single points on 4 structures in the DFT code, with a search for lower electronic states (141 atoms): 1,544 s on 16 vCPUs (Intel Xeon).", "ωB97M-V single points on 4 structures in the DFT code, with a search for lower electronic states (141 atoms): 5,594 s on 16 vCPUs (AMD EPYC).", "HSE06-D3(BJ) single point, with a search for lower electronic states (141 atoms): 931 s on 16 vCPUs (Intel Xeon).", "ωB97M-V single point, with a search for lower electronic states (141 atoms): 1,386 s on 16 vCPUs (Intel Xeon).", "search for bound states with the learned potential PET-MAD and D3(BJ) (141 atoms): 294 s on 16 vCPUs (Intel Xeon).", "HSE06-D3(BJ) single point, with a search for lower electronic states, 2 runs (136 to 141 atoms): 16 to 22 s each on one H100.", "ωB97M-V single point, with a search for lower electronic states (136 atoms): 46 s on one H200.", "search for low forms with the learned potential PET-MAD and D3(BJ) (136 atoms): 863 s on 16 vCPUs (Intel Xeon).", "r²SCAN+rVV10 relaxation of a molecule in the DFT code, with the learned potential OrbMol-v2 choosing the steps, 2 runs (5 atoms): 18 to 26 s each on 16 vCPUs (AMD EPYC)."]}